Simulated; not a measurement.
{"formula": "LaIr2B2", "space_group": "Fddd", "property": "electric field gradients and quadrupole couplings", "method": {"name": "r²SCAN", "program": "dft", "known_error": "These runs use's own PAW data, which differ from the ground state's."}, "notes": ["The gradients are for atoms at rest. Vzz is the tensor's principal value of largest size. A coupling is the size of eQVzz/h, for the isotope's tabulated quadrupole moment Q (Stone, IAEA, INDC(NDS)-0833, 2021).", "Spin–orbit coupling is left out, which can move the gradients at and beside Ir. In our tests it moved some heavy elements' by next to nothing, and Bi's in Bi₂Se₃ by over half."], "caution": "Some of these results are doubtful; see the notes after them.", "values": {"sites": {"La": {"Vzz_1e21_V_per_m2": 11.2, "asymmetry": 0.49, "isotope": "139La", "quadrupole_coupling_size_MHz": 55.9, "highest_NQR_line_MHz": 11.7}, "Ir": {"Vzz_1e21_V_per_m2": 23.4, "asymmetry": 0.56, "Vzz_axis": "at 72° to its shortest bond (to B)", "isotope": "191Ir", "quadrupole_coupling_size_MHz": 462, "highest_NQR_line_MHz": 243}, "B": {"Vzz_1e21_V_per_m2": 1.07, "asymmetry": 0.93, "isotope": "11B", "quadrupole_coupling_size_MHz": 1.05, "highest_NQR_line_MHz": 0.596}}}, "structure": {"origin_choice": 2, "cell": {"a": 6.139, "b": 9.424, "c": 10.602}, "sites": [["La", "8a", 0.125, 0.125, 0.125], ["Ir", "16g", 0.125, 0.125, 0.494], ["B", "16f", 0.125, 0.448, 0.125]], "relaxed_in": "r²SCAN", "starting_structure": "a calculated one from the Open Quantum Materials Database"}, "ground_state": {"method": "r²SCAN", "program": "dft", "energy_above_hull_meV_per_atom": 0, "magnetic_order": "none"}, "notes_on_the_results": {"notes": ["By Löwdin's projections in the DFT code, Ir's d orbitals hold 7.81 electrons, and dxy + dx²−y² − (dxz + dyz)/2 − dz² is −0.29, with z along the axis of Vzz. These counts move charge from anions to cations, so they compare only between sites with like neighbours, and to about 0.03 electron. A positive imbalance makes Vzz more positive, but uneven p orbitals, which aren't counted, often outweigh it.", "The gradient at Ir is less sure than the known error says.", "At La and B, a coarser mesh of k-points may change the gradient by up to a quarter, or by 0.04 × 10²¹ V/m² where it is small.", "Where the asymmetry is near 1, Vzz's sign and axis say little."]}, "run_times": {"this_property": ["r²SCAN single point with electric field gradients (10 atoms, 2,880 k-points): 2.4 min on 4 vCPUs (Intel Xeon).", "r²SCAN single point with electric field gradients on a coarser k-mesh as a check (10 atoms, 1,215 k-points): 56 s on 4 vCPUs (Intel Xeon).", "r²SCAN single point (10 atoms, 576 k-points): 34 s on 4 vCPUs (Intel Xeon).", "Together these used 15 vCPU-minutes."]}}